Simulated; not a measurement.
{"fragment": "CO", "formula": "CO", "covered_by": "Cl*, 4 in the cell, or 4.0 a nm²", "face": "RhAl(110)", "about": "Part of a network of reactions for the thermal atomic layer deposition of RhAl on itself. The slab was cut from the crystal at rev-vdW-DF2's lattice (a = 2.990 Å), and is 6.4 Å thick, with its lowest 50% of atoms held and Al and Rh outermost. In rev-vdW-DF2 it had the lowest surface energy of 8 endings of 5 low-index faces that aren't polar, each in its smallest cell, at chemical potentials midway between those of the film's equilibria with its two neighbouring solids. In rev-vdW-DF2's tests of this slab with Cl, CO and an adatom, a finer k-mesh than the energies' moved an energy of adsorption by up to 0.04 eV (2.3%), a wider cell (where the site was the same) by 0.009 eV (0.5%), and more held layers by 0.06 eV (3.7%), where the percentages are of those energies' mean size.", "method": "Plane-wave PAW DFT in our DFT code. rev-vdW-DF2 made the structures and vibrations, from starts that learned potentials proposed, and r²SCAN+rVV10, optB88-vdW and RPBE are single points on those structures. optB88-vdW is close kin to rev-vdW-DF2, so their agreement shows little. RPBE has no dispersion, so it binds large fragments too weakly, to the slab and to each other. A star marks what is adsorbed. Energies are electronic, with no zero-point energy unless they say so. PET-MAD ran with D3 dispersion. The slab is Al32Rh32, with its lowest 32 atoms held, in a cell of 1.01 nm² by 22.5 Å, with a dipole correction. Its k-mesh is 2×2 shifted for structures and 3×3 for energies, which are extrapolated from a Gaussian smearing of 0.2 eV. Each energy had a search for lower electronic states. rev-vdW-DF2's also tested for a magnet, and the other methods have spin only where it found one. In a bond or a structure the slab's atoms are marked (s) and the layer's (l), and z is from the slab's highest atom under the layer alone. Atoms count as bonded within 1.22 times the sum of their covalent radii plus 0.1 Å, and hollows of different stacking aren't told apart. Wavenumbers are with the slab held still, so by the reduced mass the stretch of a bond to one of its atoms is too low, by up to about half where that atom is much the lighter. The layer is held still too, so the stretch of a heavy atom's bond to one of its light atoms can be several times too low. The layer's copies are spectators, and whatever the equation names is added to them. Every structure has that same count, which stay whole on the slab but are arranged anew, and its energy is taken against the layer alone, as its own search arranged it, which needn't be the lowest way. What is added can squeeze the spectators into the rest of a small cell, which can cost more than on a wide face at this coverage. Only a metal atom that is added, bare or in a complex, may bond to spectators, and not if one of its ligands is their like. Any other bond to one counts as another species, and so as another step. Whether such a layer would form, or last at a process's temperature, isn't tested here.", "the_layer_alone_in_rev-vdW-DF2": {"copies_by_their_bonds": {"Cl to 1 Al and 2 Rh": 4}}, "known_errors": ["Against 9 binding energies of H, O and small molecules on Ru, Rh and Ir, derived from measurements, the mean absolute error was 0.33 eV (29% of the mean size) in rev-vdW-DF2, 0.49 (43%) in r²SCAN+rVV10, 0.33 (29%) in optB88-vdW and 0.29 (25%) in RPBE. In rev-vdW-DF2, all of them were too strong. RPBE's error is mostly that of NH₃ and two alkanes, which it binds too weakly or not at all. In rev-vdW-DF2, 7 differences between them of over 0.2 eV (0.61 on average) were 25% off, and 100% had the right sign. So rev-vdW-DF2 missed our pass mark (0.2 eV and 25%, with differences under 50% off and 85% right in sign). Trends between faces are barely tested. No measured case had a halogen, a precursor or a large ligand, or was on Mo or a compound.", "That check is of clean faces. Among spectators only two values were checked, water's binding among O on Ru and CO's barrier to burning among O on Rh (with 0.44 of a layer, against the measured 0.5), and the mean absolute error was 0.18 eV (20% of the mean size) in rev-vdW-DF2, 0.33 (37%) in r²SCAN+rVV10, 0.18 (21%) in optB88-vdW and 0.27 (30%) in RPBE. These are too few for a pass.", "A lower arrangement may exist. A fragment that is no step's reactant has seldom had such a start.", "Of 161 random states and tops on covered faces, a search twice as long from another seed found one lower by over 0.1 eV for 29 (18%), by 1.12 eV at most, and only a higher one for 25. It found one for 1 of the 2 that had none.", "In 14 random cases with no spin in the narrower cells, VASP's r²SCAN+rVV10 gave the saddles' heights over their two ends within 0.008 eV of this program's on average (1.0% of their mean size), and 0.04 eV at worst."], "search": "The learned potential PET-MAD relaxed 72 starts, and then 48 changes to the lowest. Another learned potential relaxed the lowest again. DFT relaxed 3 of the proposed structures.", "reaction": "CO(g) → CO*", "its_energy_eV": {"covered": {"rev-vdW-DF2": -1.73, "r²SCAN+rVV10": -1.84, "optB88-vdW": -1.7, "RPBE": -1.38, "range": "0.46 eV, 28% of their mean size (0.14 eV without RPBE)", "signs": "agree"}, "clean": {"rev-vdW-DF2": -1.88, "r²SCAN+rVV10": -2.06, "optB88-vdW": -1.81, "RPBE": -1.52}}, "rise_from_the_clean_face_eV": {"rev-vdW-DF2": 0.15, "r²SCAN+rVV10": 0.22, "optB88-vdW": 0.11, "RPBE": 0.15, "range": "0.11 eV, 70% of their mean size (0.11 eV without RPBE)", "signs": "agree"}, "in_rev-vdW-DF2": {"bonded": "C to 1 Rh", "bonded_on_the_clean_face": "C to 1 Rh", "bonds_to_the_slab_Å": {"C1–Rh(s)": [1.89]}, "own_bonds_Å": {"C1–O2": 1.15}, "bader_charge_e": -0.16, "bader_charges_e": {"C1": 0.94, "O2": -1.1}, "work_function_eV": {"the_layer_alone": 5.12, "with_it": 5.39}, "wavenumbers_cm-1": "61 66 399 402 419 2005", "to_the_nearest_spectators_Å": ["C1–Cl(l) 3.66", "C1–Cl(l) 3.73", "C1–Cl(l) 3.79"], "structure_Å": "C1 0.00 0.00 1.92; O2 -0.03 -0.02 3.08; Rh(s) 0.05 0.03 0.04; Cl(l) -1.77 3.21 1.90; Cl(l) 3.65 -0.77 1.93; Cl(l) -3.02 -2.29 2.04"}, "run_times": ["a search for a fragment's layers with the learned potential PET-MAD (80 atoms): 2,173 s on 16 vCPUs (AMD EPYC).", "anneals by molecular dynamics, and relaxations with a learned potential, and not DFT (68 atoms): 109 s on one shared H100.", "relaxations with a learned potential, and not DFT, 2 runs (68 to 70 atoms): 1 s each on one shared H100.", "rev-vdW-DF2 relaxation of a slab in our DFT code, 7 runs (68 to 70 atoms): 37 to 64 s each on 16 vCPUs (AMD EPYC).", "rev-vdW-DF2 single point on a slab in our DFT code, with a search for lower electronic states, 3 runs (68 to 70 atoms): 16 to 288 s each on 16 vCPUs (AMD EPYC).", "a search for a fragment's poses with the learned potential PET-MAD (66 atoms): 90 s on 16 vCPUs (AMD EPYC).", "a search for a fragment's poses among spectators with the learned potential PET-MAD (70 atoms): 244 s on 16 vCPUs (AMD EPYC).", "r²SCAN+rVV10 single point on a slab in our DFT code, with a search for lower electronic states, 2 runs (68 to 70 atoms): 116 to 136 s each on 16 vCPUs (AMD EPYC, Intel Xeon).", "optB88-vdW single point on a slab in our DFT code, with a search for lower electronic states, 2 runs (68 to 70 atoms): 45 to 57 s each on 16 vCPUs (AMD EPYC, Intel Xeon).", "RPBE single point on a slab in our DFT code, with a search for lower electronic states, 2 runs (68 to 70 atoms): 20 to 39 s each on 16 vCPUs (AMD EPYC).", "rev-vdW-DF2 force constants of an adsorbate by finite differences in our DFT code (70 atoms): 140 s on 16 vCPUs (AMD EPYC)."]}